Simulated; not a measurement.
{"formula": "PtCu5Zn6", "space_group": "Immm", "property": "orbital make-up of the electronic states", "method": {"name": "r²SCAN, with Löwdin's projections of the states", "program": "our DFT code", "known_error": "In our tests on 61 crystals, our DFT code and VASP agreed within 0.05 eV on a centre and 1 point on a share nine times in ten, but another choice of orbitals often changes a share by 10 to 60% of itself, and typically moves a centre by 0.1 eV, or by 0.3 for an early metal's d and 0.7 for a metal's p."}, "notes": ["Our DFT code projects the states on free atoms' orbitals, made orthogonal by Löwdin's method, and our own script averages over energy, so counts and shares are approximate.", "A shell's centre is the mean energy of the middle 80% of its filled states, over all its element's atoms, and its marks are the means around their 10% and 90% points. Its count includes its share of the bonds, so a formally empty shell has one too.", "In our tests against measurement (in arXiv:1505.05245 and arXiv:2007.11150), r²SCAN put the d states of Zn and Cd 1.6 to 3.2 eV too high.", "Energies are from the Fermi level, and states are counted down to −12 eV, or −17 for Zn 3d. A shell may have gaps between its marks, so its centre is a mean and needn't be a level. Weight in a distant band can pull a mark far out, and the centre too.", "Densities of states are of both spins, and are converged to about 5%, except beside narrow peaks and in dips. Those at the Fermi level are averaged over about 0.1 eV, so beside a steep edge they take in its tail.", "These states are calculated without spin–orbit coupling, which would split Pt 5d."], "caution": "Some of these results are doubtful; see the notes after them.", "structure": {"cell": {"a": 3.944, "b": 6.559, "c": 11.874}, "sites": [["Pt", "2a", 0, 0, 0], ["Cu", "2d", 0.5, 0, 0.5], ["Cu", "4i", 0, 0, 0.3294], ["Cu", "4j", 0.5, 0, 0.1676], ["Zn", "4h", 0, 0.2397, 0.5], ["Zn", "8l", 0, 0.2552, 0.1682]], "relaxed_in": "r²SCAN", "starting_structure": "a calculated one from the Alexandria database"}, "values": {"filled_shells": {"Pt 5d": {"electrons_per_atom": 9.4, "centre_eV": -3.65, "lower_mark_eV": -6.3, "upper_mark_eV": -1.9}, "Cu 3d": {"electrons_per_atom": 9.8, "centre_eV": -3.35, "lower_mark_eV": -4.6, "upper_mark_eV": -2.5}, "Zn 3d": {"electrons_per_atom": 10.0, "centre_eV": -7.73, "lower_mark_eV": -8.2, "upper_mark_eV": -7.0}}, "states_at_the_fermi_level_per_eV_per_atom": 0.26, "mean_states_per_eV_per_atom_in_ranges_from_the_fermi_level": {"−1.5 to 0 eV": 0.31, "−0.3 to 0 eV": 0.26, "0 to 0.3 eV": 0.24, "0 to 1.5 eV": 0.21}, "shares_at_the_fermi_level_percent": {"Cu 3d": 12, "Pt 5d": 7, "Zn 3d": 1, "the rest": 79}, "states_at_the_fermi_level_per_eV_per_atom_of_its_element": {"Pt 5d": 0.22, "Cu 3d": 0.076, "Zn 3d": 0.007}}, "ground_state": {"method": "r²SCAN", "program": "our DFT code", "energy_above_hull_meV_per_atom": 14, "magnetic_order": "none"}, "notes_on_the_results": {"notes": ["Within 1.5 eV of the Fermi level the density of states, per eV and atom and averaged over about 0.1 eV, is highest (0.38) at −1.00 eV. Within 1.5 eV of the Fermi level it is lowest (0.18) at the upper end of that range.", "The rest of the states lies in shells that aren't named, such as most elements' outer s, or in no orbital, as between the atoms. At the Fermi level it is so large that the named shells are a poor description. Most metals' empty p shells aren't projected on, so their neighbours' counts and shares take in part of that weight."]}, "run_times": {"this_property": ["Our DFT code, r²SCAN single point with density of states (12 atoms, 10×10×10 k-mesh, 18×18×18 k-mesh for the density of states): 92 s on 16 vCPUs (AMD EPYC)."]}}